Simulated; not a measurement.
{"fragment": "HI", "formula": "HI", "covered_by": "F*, 14 in the cell, or 13.6 a nm²", "face": "Ir(111)", "about": "Part of a network of reactions for the thermal atomic layer deposition of Ir on itself. The slab was cut from the crystal at rev-vdW-DF2's lattice (a = 3.859 Å), and is 11.1 Å thick, with its lowest 67% of atoms held. In rev-vdW-DF2's tests of this slab with Cl, CO and an adatom, a finer k-mesh than the energies' moved an energy of adsorption by up to 0.02 eV (1.0%), a wider cell (where the site was the same) by 0.05 eV (2.3%), and more held layers by 0.06 eV (2.9%), where the percentages are of those energies' mean size.", "method": "Plane-wave PAW DFT in our DFT code. rev-vdW-DF2 made the structures and vibrations, from starts that learned potentials proposed, and r²SCAN+rVV10, optB88-vdW and RPBE are single points on those structures. optB88-vdW is close kin to rev-vdW-DF2, so their agreement shows little. RPBE has no dispersion, so it binds large fragments too weakly, to the slab and to each other. A star marks what is adsorbed. Energies are electronic, with no zero-point energy unless they say so. PET-MAD ran with D3 dispersion. The slab is Ir96, with its lowest 64 atoms held, in a cell of 1.03 nm² by 27.5 Å, with a dipole correction. Its k-mesh is 2×2 shifted for structures and 3×3 shifted for energies, which are extrapolated from a Gaussian smearing of 0.2 eV. Each energy had a search for lower electronic states. rev-vdW-DF2's also tested for a magnet, and the other methods have spin only where it found one. In a bond or a structure the slab's atoms are marked (s) and the layer's (l), and z is from the slab's highest atom under the layer alone. Atoms count as bonded within 1.22 times the sum of their covalent radii plus 0.1 Å, and hollows of different stacking aren't told apart. Wavenumbers are with the slab held still, so by the reduced mass the stretch of a bond to one of its atoms is too low, by up to about half where that atom is much the lighter. The layer is held still too, so the stretch of a heavy atom's bond to one of its light atoms can be several times too low. The layer's copies are spectators, and whatever the equation names is added to them. Every structure has that same count, which stay whole on the slab but are arranged anew, and its energy is taken against the layer alone, as its own search arranged it, which needn't be the lowest way. What is added can squeeze the spectators into the rest of a small cell, which can cost more than on a wide face at this coverage. Only a metal atom that is added, bare or in a complex, may bond to spectators, and not if one of its ligands is their like. Any other bond to one counts as another species, and so as another step. Whether such a layer would form, or last at a process's temperature, isn't tested here.", "the_layer_alone_in_rev-vdW-DF2": {"copies_by_their_bonds": {"F to 1 Ir": 14}}, "known_errors": ["Against 9 binding energies of H, O and small molecules on Ru, Rh and Ir, derived from measurements, the mean absolute error was 0.33 eV (29% of the mean size) in rev-vdW-DF2, 0.49 (43%) in r²SCAN+rVV10, 0.33 (29%) in optB88-vdW and 0.29 (25%) in RPBE. In rev-vdW-DF2, all of them were too strong. RPBE's error is mostly that of NH₃ and two alkanes, which it binds too weakly or not at all. In rev-vdW-DF2, 7 differences between them of over 0.2 eV (0.61 on average) were 25% off, and 100% had the right sign. So rev-vdW-DF2 missed our pass mark (0.2 eV and 25%, with differences under 50% off and 85% right in sign). Trends between faces are barely tested. No measured case had a halogen, a precursor or a large ligand, or was on Mo or a compound.", "That check is of clean faces. Among spectators only two values were checked, water's binding among O on Ru and CO's barrier to burning among O on Rh (with 0.44 of a layer, against the measured 0.5), and the mean absolute error was 0.18 eV (20% of the mean size) in rev-vdW-DF2, 0.33 (37%) in r²SCAN+rVV10, 0.18 (21%) in optB88-vdW and 0.27 (30%) in RPBE. These are too few for a pass.", "A lower arrangement may exist. A fragment that is no step's reactant has seldom had such a start.", "Of 161 random states and tops on covered faces, a search twice as long from another seed found one lower by over 0.1 eV for 29 (18%), by 1.12 eV at most, and only a higher one for 25. It found one for 1 of the 2 that had none.", "In 14 random cases with no spin in the narrower cells, VASP's r²SCAN+rVV10 gave the saddles' heights over their two ends within 0.008 eV of this program's on average (1.0% of their mean size), and 0.04 eV at worst."], "search": "The learned potential PET-MAD relaxed 56 starts, and then 32 changes to the lowest. One more had DFT's state on the clean face, held while the spectators settled. Some were set aside, as it bonded to a spectator (41 starts); a spectator rose out of contact with the slab (2 starts). Another learned potential relaxed the lowest again. DFT relaxed 2 of the proposed structures. The given state is from one that was taken from the path of a step.", "reaction": "HI(g) → HI*", "its_energy_eV": {"covered": {"rev-vdW-DF2": -1.59, "r²SCAN+rVV10": -1.82, "optB88-vdW": -1.64, "RPBE": -0.55, "range": "1.27 eV, 91% of their mean size (0.23 eV without RPBE)", "signs": "agree"}}, "in_rev-vdW-DF2": {"bonded": "I to 1 Ir", "bonds_to_the_slab_Å": {"I1–Ir(s)": [2.67]}, "own_bonds_Å": {"I1–H2": 1.65}, "bader_charge_e": 0.69, "bader_charges_e": {"I1": 0.7, "H2": -0.01}, "work_function_eV": {"the_layer_alone": 8.56, "with_it": 7.38}, "wavenumbers_cm-1": "72 80 114 235 557 2107", "to_the_nearest_spectators_Å": ["I1–F(l) 2.80", "I1–F(l) 2.90", "I1–F(l) 2.90"], "structure_Å": "I1 0.00 0.00 2.72; H2 1.63 -0.02 2.99; Ir(s) 0.04 -0.01 0.05; F(l) -2.69 0.00 1.92; F(l) -1.38 2.41 1.90; F(l) 1.42 2.40 1.91"}, "notes": ["So that value says nothing of the layer's effect, and isn't given."], "doubts": ["Some of these results are doubtful; see the notes after them."], "notes_on_the_results": {"doubts": ["In rev-vdW-DF2 1 of 2 starts of HI* didn't stay as they were. The lowest of those became H* + I*, 0.56 eV below the given state, which may be short-lived."]}, "run_times": ["a search for a fragment's layers with the learned potential PET-MAD (118 atoms): 2,085 s on 16 vCPUs (AMD EPYC).", "anneals by molecular dynamics, and relaxations with a learned potential, and not DFT (110 atoms): 94 s on one shared H100.", "relaxations with a learned potential, and not DFT, 2 runs (110 to 112 atoms): 1 to 2 s each on one shared H100.", "rev-vdW-DF2 relaxation of a slab in our DFT code, 6 runs (110 to 112 atoms): 66 to 898 s each on 16 vCPUs (AMD EPYC, Intel Xeon).", "rev-vdW-DF2 single point on a slab in our DFT code, with a search for lower electronic states, 3 runs (110 to 112 atoms): 64 to 896 s each on 16 vCPUs (AMD EPYC, Intel Xeon).", "a search for a fragment's poses with the learned potential PET-MAD (98 atoms): 182 s on 16 vCPUs (AMD EPYC).", "a search for a fragment's poses among spectators with the learned potential PET-MAD (112 atoms): 773 s on 16 vCPUs (Intel Xeon).", "a search for spectators' places around a held fragment with the learned potential PET-MAD (112 atoms): 202 s on 16 vCPUs (Intel Xeon).", "r²SCAN+rVV10 single point on a slab in our DFT code, with a search for lower electronic states, 2 runs (110 to 112 atoms): 309 to 319 s each on 16 vCPUs (AMD EPYC).", "optB88-vdW single point on a slab in our DFT code, with a search for lower electronic states, 2 runs (110 to 112 atoms): 61 to 122 s each on 16 vCPUs (AMD EPYC).", "RPBE single point on a slab in our DFT code, with a search for lower electronic states, 2 runs (110 to 112 atoms): 54 to 317 s each on 16 vCPUs (AMD EPYC, Intel Xeon).", "rev-vdW-DF2 force constants of an adsorbate by finite differences in our DFT code (112 atoms): 539 s on 16 vCPUs (Intel Xeon)."]}